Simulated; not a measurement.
{"formula": "Sr2BN2Br", "space_group": "R-3m", "property": "dielectric response", "method": {"name": "r²SCAN perturbation theory, at 0 K", "program": "dft", "known_error": "In our tests against measurements, in r²SCAN, electronic permittivities of main-group and closed-shell compounds were typically 4% too high (65 crystals), and static ones under 20 were 4% off (85, mostly measured at room temperature)."}, "notes": ["The indices and the reflectance, at normal incidence, hold well below the gap and above the vibrations, and the polarisability is by Clausius and Mossotti's relation. A single permittivity is a mean over directions, and the single index and the reflectance follow from the mean electronic permittivity. The principal indices are listed lowest first, and the birefringence is their spread.", "Tensors have x along a and y in the plane of a and b, and a Born tensor is that of the atom at its site's listed position, with a row for each direction of the field.", "The listed frequencies are harmonic, at Γ and transverse, with each degenerate set given once. Stability away from Γ wasn't calculated.", "The remaining notes are on the crystal's structure and ground state.", "The gap in r²SCAN is typically 20 to 30% too narrow, by our tests."], "values": {"static_permittivity": 7.35, "electronic_permittivity": 3.37, "ionic_permittivity": 3.98, "refractive_index": 1.83, "principal_refractive_indices": [1.808, 1.808, 1.888], "birefringence": 0.08, "reflectance_below_the_gap": 0.087, "electronic_polarisability_Å3_per_formula_unit": 13.7, "static_permittivity_tensor": [[7.27, 0, 0], [0, 7.27, 0], [0, 0, 7.51]], "electronic_permittivity_tensor": [[3.27, 0, 0], [0, 3.27, 0], [0, 0, 3.56]], "born_charges_e": [{"site": "Sr", "mean": 2.35, "tensor": [[2.46, 0, 0], [0, 2.46, 0], [0, 0, 2.14]]}, {"site": "B", "mean": 0.78, "tensor": [[-0.28, 0, 0], [0, -0.28, 0], [0, 0, 2.9]]}, {"site": "N", "mean": -2.1, "tensor": [[-1.74, 0, 0], [0, -1.74, 0], [0, 0, -2.84]]}, {"site": "Br", "mean": -1.27, "tensor": [[-1.16, 0, 0], [0, -1.16, 0], [0, 0, -1.5]]}], "infrared_active_frequencies_cm-1": [80, 124, 236, 281, 601, 1754], "permittivity_that_each_adds": [1.1, 0.67, 0.57, 1.51, 0.07, 0.07], "other_optical_frequencies_cm-1": [53, 153, 304, 1056], "highest_polar_longitudinal_frequency_cm-1": 1806}, "structure": {"cell": {"a": 4.121, "c": 26.585}, "sites": [["Sr", "6c", 0, 0, 0.252], ["B", "3a", 0, 0, 0], ["N", "6c", 0, 0, 0.0505], ["Br", "3b", 0, 0, 0.5]], "relaxed_in": "r²SCAN", "starting_structure": "a calculated one from the Materials Project"}, "ground_state": {"method": "r²SCAN", "program": "dft", "energy_above_hull_meV_per_atom": 0, "magnetic_order": "none"}, "notes_on_the_results": {"notes": ["Of the 3.98 that the ions add to the mean permittivity, 1.51 comes from the vibration at 281 cm⁻¹ (kinetic energy 56% N, 27% B and 17% Sr), 1.10 from that at 80 cm⁻¹ (73% Br and 23% Sr) and 0.67 from that at 124 cm⁻¹ (71% Br and 28% Sr). The polar vibrations' mean frequency, weighted by what each adds and taken over inverse squares, is 127 cm⁻¹.", "The lowest optical vibration's kinetic energy is 86% Sr and 14% N, and the highest one's 72% B and 28% N.", "The structure's symmetry forbids piezoelectricity."]}, "run_times": {"this_property": ["r²SCAN DFPT Γ-point phonons, permittivity and Born charges with their ground state (6 atoms, 100 k-points, further k-points of its own for the field's response): 24 s on 4 vCPUs (AMD EPYC)."]}}